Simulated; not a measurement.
{"formula": "Y3MgZn8", "space_group": "R3m", "property": "electric field gradients and quadrupole couplings", "method": {"name": "r²SCAN", "program": "dft", "known_error": "In our tests on 74 crystals, 83 quadrupole couplings of various elements lay typically 10% from the measured ones, and within 25% four times in five, though small ones can be far off."}, "notes": ["The gradients are for atoms at rest. Vzz is the tensor's principal value of largest size. A coupling is the size of eQVzz/h, for the isotope's tabulated quadrupole moment Q (Stone, IAEA, INDC(NDS)-0833, 2021). A site's number counts its element's sites in the structure's order."], "caution": "Some of these results are doubtful; see the notes after them.", "values": {"sites": {"Y1": {"Vzz_1e21_V_per_m2": -1.17, "asymmetry": 0.0}, "Y2": {"Vzz_1e21_V_per_m2": -0.69, "asymmetry": 0.0}, "Y3": {"Vzz_1e21_V_per_m2": 0.75, "asymmetry": 0.0}, "Mg": {"Vzz_1e21_V_per_m2": -0.16, "asymmetry": 0.0, "isotope": "25Mg", "quadrupole_coupling_size_MHz": 0.759, "highest_NQR_line_MHz": 0.228}, "Zn1": {"Vzz_1e21_V_per_m2": -0.04, "asymmetry": 0.0, "Vzz_axis": "along c", "isotope": "67Zn", "quadrupole_coupling_size_MHz": 0.127, "highest_NQR_line_MHz": 0.038}, "Zn2": {"Vzz_1e21_V_per_m2": 3.41, "asymmetry": 0.0, "Vzz_axis": "along c", "isotope": "67Zn", "quadrupole_coupling_size_MHz": 10.1, "highest_NQR_line_MHz": 3.02}, "Zn3": {"Vzz_1e21_V_per_m2": -2.97, "asymmetry": 0.68, "Vzz_axis": "at right angles to c", "isotope": "67Zn", "quadrupole_coupling_size_MHz": 8.77, "highest_NQR_line_MHz": 2.45}, "Zn4": {"Vzz_1e21_V_per_m2": -2.58, "asymmetry": 0.24, "Vzz_axis": "at 65° to its shortest bond (to Zn)", "isotope": "67Zn", "quadrupole_coupling_size_MHz": 7.6, "highest_NQR_line_MHz": 2.26}}}, "structure": {"cell": {"a": 5.363, "c": 26.388}, "sites": [["Y", "3a", 0, 0, 0], ["Y", "3a", 0, 0, 0.1258], ["Y", "3a", 0, 0, 0.5062], ["Mg", "3a", 0, 0, 0.6293], ["Zn", "3a", 0, 0, 0.3154], ["Zn", "3a", 0, 0, 0.8149], ["Zn", "9b", 0.1658, 0.8342, 0.3978], ["Zn", "9b", 0.1656, 0.8344, 0.8985]], "relaxed_in": "r²SCAN", "starting_structure": "a calculated one from the Alexandria database"}, "ground_state": {"method": "r²SCAN", "program": "dft", "energy_above_hull_meV_per_atom": 57, "magnetic_order": "none"}, "notes_on_the_results": {"notes": ["At Zn1, a coarser mesh of k-points changes the gradient by 12%.", "At Y1, Y2, Y3 and Mg, a coarser mesh of k-points may change the gradient by up to a quarter, or by 0.04 × 10²¹ V/m² where it is small."]}, "run_times": {"this_property": ["r²SCAN single point with electric field gradients (12 atoms, 864 k-points): 23 s on 16 vCPUs (AMD EPYC).", "r²SCAN single point with electric field gradients (12 atoms, 500 k-points): 42 s on 4 vCPUs (AMD EPYC).", "Together these used 8.9 vCPU-minutes."]}}